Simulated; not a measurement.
{"formula": "La3MgAlS7", "space_group": "P6_3", "property": "a calculation that gave no result", "of": {"calculation": "band gap's change with temperature"}, "method": {"name": "the non-adiabatic theory of Allen, Heine and Cardona, with r²SCAN's electrons and harmonic phonons from displaced atoms in a supercell", "program": "VASP 6.6.1, and our DFT code for the ground state and the response to a field"}, "notes": ["The remaining notes are on the crystal's structure and ground state.", "The gap in r²SCAN is typically 20 to 30% too narrow, by our tests."], "structure": {"cell": {"a": 10.251, "c": 6.116}, "sites": [["La", "6c", 0.1396, 0.376, 0], ["Mg", "2a", 0, 0, 0.2909], ["Al", "2b", "1/3", "2/3", 0.4201], ["S", "2b", "1/3", "2/3", 0.7834], ["S", "6c", 0.0886, 0.234, 0.5473], ["S", "6c", 0.1031, 0.5833, 0.2743]], "relaxed_in": "r²SCAN", "starting_structure": "a calculated one from the Materials Project"}, "ground_state": {"method": "r²SCAN", "program": "our DFT code", "energy_above_hull_meV_per_atom": 0, "magnetic_order": "none"}, "notes_on_the_results": {"notes": ["In VASP's runs for the vibrations, its electrons didn't reach self-consistency within our tolerance and number of steps."]}, "run_times": {"this_calculation": ["Our DFT code, r²SCAN single point (24 atoms, 36 k-points): 24 s on 4 vCPUs (AMD EPYC).", "Our DFT code, r²SCAN single point, 7 runs (24 atoms, 96 k-points): 10 to 15 s each on 16 vCPUs, summing to 84 s.", "Our DFT code, r²SCAN DFPT permittivity and Born charges with their ground state (24 atoms, 36 k-points, further k-points of its own for the field's response): 21 s on 16 vCPUs (AMD EPYC).", "The learned potential PET-MAD, relaxation, and quasi-harmonic phonons in supercells (24-atom unit cell): 6.1 min on 4 vCPUs (AMD EPYC).", "Our DFT code, r²SCAN single point with band energies, 7 runs (24 atoms, 36 k-points, bands at 33 k-points): 17 to 23 s each on 16 vCPUs (AMD EPYC), summing to 2.4 min.", "The learned potential PET-OMat, relaxation, and quasi-harmonic phonons in supercells (24-atom unit cell): 5.8 min on 4 vCPUs (AMD EPYC)."]}}